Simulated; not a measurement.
{"fragment": "SiCl", "formula": "SiCl", "covered_by": "Si*, 16 in the cell, or 15.7 a nm²", "face": "Ru(0001)", "about": "Part of a network of reactions for the thermal atomic layer deposition of Ru on itself. The slab was cut from the crystal at rev-vdW-DF2's lattice (a = 2.711, c = 4.276 Å), and is 6.4 Å thick, with its lowest 50% of atoms held. In rev-vdW-DF2's tests of this slab with Cl, CO and an adatom, a finer k-mesh than the energies' moved an energy of adsorption by up to 0.01 eV (0.5%), a wider cell (where the site was the same) by 0.01 eV (0.6%), and more held layers by 0.07 eV (3.3%), where the percentages are of those energies' mean size.", "method": "Plane-wave PAW DFT in our DFT code. rev-vdW-DF2 made the structures and vibrations, from starts that learned potentials proposed, and r²SCAN+rVV10, optB88-vdW and RPBE are single points on those structures. optB88-vdW is close kin to rev-vdW-DF2, so their agreement shows little. RPBE has no dispersion, so it binds large fragments too weakly, to the slab and to each other. A star marks what is adsorbed. Energies are electronic, with no zero-point energy unless they say so. PET-MAD ran with D3 dispersion. The slab is Ru64, with its lowest 32 atoms held, in a cell of 1.02 nm² by 25 Å, with a dipole correction. Its k-mesh is 2×2 shifted for structures and 3×3 shifted for energies, which are extrapolated from a Gaussian smearing of 0.2 eV. Each energy had a search for lower electronic states. rev-vdW-DF2's also tested for a magnet, and the other methods have spin only where it found one. In a bond or a structure the slab's atoms are marked (s) and the layer's (l), and z is from the slab's highest atom under the layer alone. Atoms count as bonded within 1.22 times the sum of their covalent radii plus 0.1 Å, and hollows of different stacking aren't told apart. Wavenumbers are with the slab held still, so by the reduced mass the stretch of a bond to one of its atoms is too low, by up to about half where that atom is much the lighter. The layer is held still too, so the stretch of a heavy atom's bond to one of its light atoms can be several times too low. The layer serves as the surface. Its atoms stay near their places in the lowest arrangement found in which all touch the slab, and none of the slab's moves by over about 1.8 Å. Each energy is taken against that layer alone. Whatever the equation names is added to the whole layer. Whether such a layer would form, or last at a process's temperature, isn't tested here.", "the_layer_alone_in_rev-vdW-DF2": {"copies_by_their_bonds": {"Si to 3 Ru": 16}, "contacts_of_bonding_length_between_copies": {"Si–Si": 48}}, "known_errors": ["Against 9 binding energies of H, O and small molecules on Ru, Rh and Ir, derived from measurements, the mean absolute error was 0.33 eV (29% of the mean size) in rev-vdW-DF2, 0.49 (43%) in r²SCAN+rVV10, 0.33 (29%) in optB88-vdW and 0.29 (25%) in RPBE. In rev-vdW-DF2, all of them were too strong. RPBE's error is mostly that of NH₃ and two alkanes, which it binds too weakly or not at all. In rev-vdW-DF2, 7 differences between them of over 0.2 eV (0.61 on average) were 25% off, and 100% had the right sign. So rev-vdW-DF2 missed our pass mark (0.2 eV and 25%, with differences under 50% off and 85% right in sign). Trends between faces are barely tested. No measured case had a halogen, a precursor or a large ligand, or was on Mo or a compound.", "That check is of clean faces. Among spectators only two values were checked, water's binding among O on Ru and CO's barrier to burning among O on Rh (with 0.44 of a layer, against the measured 0.5), and the mean absolute error was 0.18 eV (20% of the mean size) in rev-vdW-DF2, 0.33 (37%) in r²SCAN+rVV10, 0.18 (21%) in optB88-vdW and 0.27 (30%) in RPBE. These are too few for a pass.", "A lower arrangement may exist. A fragment that is no step's reactant has seldom had such a start.", "Of 161 random states and tops on covered faces, a search twice as long from another seed found one lower by over 0.1 eV for 29 (18%), by 1.12 eV at most, and only a higher one for 25. It found one for 1 of the 2 that had none.", "In 14 random cases with no spin in the narrower cells, VASP's r²SCAN+rVV10 gave the saddles' heights over their two ends within 0.008 eV of this program's on average (1.0% of their mean size), and 0.04 eV at worst."], "search": "The learned potential PET-MAD relaxed 40 starts, and then 16 changes to the lowest. Another learned potential relaxed the lowest again, with more starts. DFT relaxed 2 of the proposed structures.", "reaction": "SiH4(g) + HCl(g) → SiCl* + 2.5 H2(g)", "its_energy_eV": {"covered": {"rev-vdW-DF2": -1.73, "r²SCAN+rVV10": -2.15, "optB88-vdW": -1.61, "RPBE": -1.25, "range": "0.90 eV, 53% of their mean size (0.54 eV without RPBE)", "signs": "agree"}, "clean": {"rev-vdW-DF2": -2.64, "r²SCAN+rVV10": -2.81, "optB88-vdW": -2.56, "RPBE": -2.1}}, "rise_from_the_clean_face_eV": {"rev-vdW-DF2": 0.91, "r²SCAN+rVV10": 0.66, "optB88-vdW": 0.95, "RPBE": 0.85, "range": "0.29 eV, 34% of their mean size (0.29 eV without RPBE)", "signs": "agree"}, "in_rev-vdW-DF2": {"bonded": "Si to 3 Si", "bonded_on_the_clean_face": "Si to 3 Ru", "bonds_to_the_slab_Å": {"Si1–Si(l)": [2.33, 2.34, 2.34]}, "own_bonds_Å": {"Si1–Cl2": 2.06}, "bader_charge_e": 0.13, "bader_charges_e": {"Si1": 0.84, "Cl2": -0.72}, "work_function_eV": {"the_layer_alone": 5.33, "with_it": 5.17}, "wavenumbers_cm-1": "58 58 193 290 291 565", "structure_Å": "Si1 0.00 0.00 3.42; Cl2 0.00 0.00 5.48; Si(l) -1.53 0.88 1.89; Si(l) 1.53 0.89 1.90; Si(l) -0.01 -1.77 1.90"}, "doubts": ["Some of these results are doubtful; see the notes after them."], "notes_on_the_results": {"doubts": ["The layer itself may not last. In rev-vdW-DF2 a structure of it in which a copy rose out of contact with the slab lay 0.62 eV lower, and was set aside."]}, "run_times": ["a search for a fragment's layers with the learned potential PET-MAD (86 atoms): 1,168 s on 16 vCPUs (AMD EPYC).", "anneals by molecular dynamics, and relaxations with a learned potential, and not DFT (80 atoms): 99 s on one shared H100.", "relaxations with a learned potential, and not DFT, 2 runs (80 to 82 atoms): 1 to 7 s each on one shared H100.", "rev-vdW-DF2 relaxation of a slab in our DFT code, 7 runs (80 to 82 atoms): 40 to 80 s each on 16 vCPUs (AMD EPYC, Intel Xeon).", "rev-vdW-DF2 single point on a slab in our DFT code, with a search for lower electronic states, 4 runs (80 to 82 atoms): 21 to 709 s each on 16 vCPUs (AMD EPYC, Intel Xeon).", "a search for a fragment's poses with the learned potential PET-MAD (82 atoms): 152 s on 16 vCPUs (AMD EPYC).", "r²SCAN+rVV10 single point on a slab in our DFT code, with a search for lower electronic states, 2 runs (80 to 82 atoms): 127 to 192 s each on 16 vCPUs (AMD EPYC, Intel Xeon).", "optB88-vdW single point on a slab in our DFT code, with a search for lower electronic states, 2 runs (80 to 82 atoms): 128 to 195 s each on 16 vCPUs (Intel Xeon).", "RPBE single point on a slab in our DFT code, with a search for lower electronic states, 2 runs (80 to 82 atoms): 59 to 73 s each on 16 vCPUs (AMD EPYC, Intel Xeon).", "rev-vdW-DF2 force constants of an adsorbate by finite differences in our DFT code (82 atoms): 267 s on 16 vCPUs (Intel Xeon)."]}